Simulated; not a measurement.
{"formula": "CdMoF6", "space_group": "R-3", "property": "relaxed structure and formation energy", "method": {"name": "r²SCAN+U (U = 2.7 eV on Mo)", "program": "dft", "known_error": "On oxides and halides with a U in our tests, it missed measured formation enthalpies by 0.03 eV per atom and volumes by 1% on average. Its competing phases and elements may have used any of our builds. Put on one zero, their energies agreed within 0.13 meV per atom in nine of ten, but about one magnetic run in fifty ended in another state."}, "notes": ["The hull is built from a list of measured and predicted phases of these elements, in the same method. Most of those were relaxed by a learned potential and then loosely by DFT, which in a few left the potential's cell as it was.", "The energies of the metals with a U, and of O₂, F₂ and Cl₂, each have a shift that is fitted to measured formation enthalpies.", "In our tests on fluorides of Cr and Co, the method favoured the metal's higher valence by about 0.2 eV per metal atom, which bears on the energy above the hull.", "The formation energy is relative to hcp Cd, Mo's fitted energy and F₂'s fitted energy.", "Our list of phases has no other structure of this formula, so none was compared.", "The gap in r²SCAN+U may be too narrow, but a U on Mo or W can also open a gap in a crystal that is really a metal.", "r²SCAN+U can choose the wrong magnetic order, or give one to a crystal that really has none."], "caution": "Some of these results are doubtful; see the notes after them.", "structure": {"cell": {"a": 5.215, "c": 15.041}, "sites": [["Cd", "3a", 0, 0, 0], ["Mo", "3b", 0, 0, 0.5], ["F", "18f", 0.027, 0.3709, 0.2453]], "relaxed_in": "r²SCAN+U (U = 2.7 eV on Mo)", "before_relaxation": {"source": "a calculated one, made by putting other elements into a structure from the Materials Project or the Crystallography Open Database and relaxing it with the learned potential PET-OMat", "space_group": "R-3", "cell": {"a": 5.407, "c": 15.305}, "sites": [["Cd", "3a", 0, 0, 0], ["Mo", "3b", 0, 0, 0.5], ["F", "18f", 0.0224, 0.3844, 0.2438]]}}, "values": {"formation_energy_eV_per_atom": -2.642, "energy_above_hull_meV_per_atom": 0, "band_gap_eV": 1.91, "gap_is_direct": true, "least_direct_gap_eV": 1.91, "density_g_per_cm3": 4.53, "volume_Å3_per_atom": 14.76, "magnetic_order": "ferromagnetic", "kind_of_order_is_decided_in_this_method": false, "net_moment_μB_per_formula_unit": 2.0, "dimensions_of_bonding": 3, "is_polar": false, "nearest_neighbours_Å": {"Mo–F": 1.97, "Cd–F": 2.23}, "neighbours": {"Cd": "6 F at 2.23 Å [CdF₆ octahedron]", "Mo": "6 F at 1.97 Å [MoF₆ octahedron]", "F": "1 Mo at 1.97 Å and 1 Cd at 2.23 Å (Mo–F–Cd 138°)"}, "shortest_distances_of_other_pairs_Å": {"Cd–Mo": 3.92}, "lowest_mixture_of_other_formulas": [{"formula": "CdF2", "space_group": "Fm-3m", "share_of_atoms": 0.375, "formation_energy_eV_per_atom": -2.509, "structure_is_from": "the Materials Project"}, {"formula": "MoF5", "space_group": "C2/m", "share_of_atoms": 0.375, "formation_energy_eV_per_atom": -2.623, "structure_is_from": "the Materials Project"}, {"formula": "MoF3", "space_group": "R-3c", "share_of_atoms": 0.25, "formation_energy_eV_per_atom": -2.795, "structure_is_from": "the Materials Project"}], "energy_above_that_mixture_meV_per_atom": -19}, "notes_on_the_results": {"notes": ["DFT reaches this structure both by itself and after a learned potential has taken the relaxation's first steps. No distortion of lower symmetry was looked for, except any that an order of spins or orbitals brings, so the crystal may be unstable against one.", "Another state ties with parallel spins, which are shown by convention.", "The lowest orders that were compared lie within 1 meV per magnetic atom of each other, so in this method the crystal would order only below about 10 K, if at all, unless other pairs of spins couple more strongly.", "Through its 6 F, Cd shares corners with 6 Mo. Through its 6 F, Mo shares corners with 6 Cd.", "The relaxed crystal is itself among the listed phases, one built by analogy with a form of CdCrF₆.", "The magnetic order is undecided, since the lowest states are too close to rank with confidence.", "The gap depends on the order: in r²SCAN+U and on the same k-points, another state, with opposed spins and no net moment, has a gap that is 0.06 eV wider.", "Occupations of the d shells' natural orbitals, out of 1 for each spin, with U = 2.7 eV on Mo: Mo, majority 0.97 × 2, 0.29 × 2, 0.22 and minority 0.26 × 2, 0.18, 0.14 × 2.", "The electrons with a U may settle in several states, and this is the lowest that a search found in this cell.", "The band gap is direct, at Γ. Both edges of the gap belong to the majority spin. The conduction bands are as low at the zone-boundary point k = (0.5, 0, 0.5), to within 0.01 eV. Here k is in the reciprocal axes of the conventional cell."]}, "run_times": {"relaxation_and_ground_state": ["r²SCAN+U single point, 12 runs (spin-polarised): from 4 s (8 atoms, 98 k-points) to 17 s (8 atoms, 400 k-points) on 4 vCPUs (AMD EPYC), summing to 1.8 min.", "r²SCAN+U single point (16 atoms, 200 k-points, spin-polarised): 24 s on 16 vCPUs (AMD EPYC).", "r²SCAN+U search for the lowest filling of the orbitals, 3 runs (8 atoms, 25 k-points, spin-polarised, light settings): 5 to 25 s each on 4 vCPUs (AMD EPYC), summing to 52 s.", "r²SCAN+U relaxation, 2 runs (8 atoms, spin-polarised): 10 s (98 k-points, 8 steps) and 18 s (4×4×4 k-mesh, 7 steps) on 4 vCPUs (AMD EPYC).", "r²SCAN+U single point (8 atoms, 4×4×4 k-mesh, light settings): 4 s on 4 vCPUs (AMD EPYC).", "r²SCAN+U single point with band energies, 2 runs (8 atoms, 400 k-points, spin-polarised): 6 s (bands at 26 k-points) and 10 s (bands at 90 k-points) on 16 vCPUs (Intel Xeon).", "Together these used 23 vCPU-minutes."]}}